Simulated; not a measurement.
{"formula": "HfNiAu", "space_group": "I4mm", "property": "optical response and colour of a metal", "method": {"name": "r²SCAN", "program": "dft", "known_error": "In our tests on 21 metals, its reflectance near 633 nm missed the measured one by 4 percentage points in the median, but by 19 to 28 in copper, TiN and AuAl₂, and in an earlier test by 38 in VN."}, "notes": ["The spectrum is that of independent particles, without local fields or spin–orbit coupling. The free electrons' damping isn't calculated, but taken as 0.1 eV. The transitions between bands are smeared by 0.1 eV, and their lifetimes, which would smooth peaks and dips, are left out.", "A reflectance is a flat surface's at normal incidence, and the colour is that of its mirror reflection in daylight. They and ε are means over polarisations. The film is free-standing and has that mean ε, and the sunlight is AM1.5G. The sphere is far smaller than the wavelength, and a value for a range is a mean over photon energy.", "r²SCAN puts the filled d bands of Au too high, so any transitions from them begin too low, in a true metal by some tenths of an eV.", "The lowest plasmon is taken as the first energy at which ε₁ rises through zero with an ε₂ under 2, or under 5 if that zero is sharp. The strongest peak of energy loss can lie far higher. Over 8 eV ε₁ often grazes zero, so the plasmon can be many eV wide, and another zero could have counted. Its energy hasn't been tested against measurement."], "structure": {"cell": {"a": 3.367, "c": 8.545}, "sites": [["Hf", "2a", 0, 0, 0], ["Ni", "2a", 0, 0, 0.3507], ["Au", "2a", 0, 0, 0.6782]], "relaxed_in": "r²SCAN", "starting_structure": "a calculated one, made by putting other elements into a structure from the Materials Project or the Crystallography Open Database and relaxing it with the learned potential PET-OMat"}, "values": {"unscreened_plasma_energy_of_free_electrons_eV": 4.39, "least_unscreened_plasma_energy_over_polarisations_eV": 3.62, "polarisation_of_plasmon_and_onset": "across c", "lowest_plasmon_eV": 12.61, "interband_onset_eV": 0.48, "reflectance_percent": {"450 nm": 46, "550 nm": 46, "633 nm": 43, "650 nm": 42}, "permittivity_at_633_nm": {"ε1": 15, "ε2": 13}, "interband_ε2": {"0.5 eV": 1.6, "0.75 eV": 6.9, "1 eV": 19, "1.25 eV": 13, "1.5 eV": 9.4, "2 eV": 14, "3 eV": 19, "5 eV": 8.4}, "colour_CIELAB": {"L*": 73, "a*": -2, "b*": -1, "C*": 3}, "sunlight_absorbed_by_an_opaque_piece_percent": 53, "daylight_through_a_10_nm_film_percent": 25, "width_of_hyperbolic_range_eV": 0.0, "absorption_of_a_small_sphere_in_water_um2_per_um3": {"400 to 700 nm": 8.1, "700 to 1350 nm": 6.3}, "mean_interband_ε2_from_800_to_2500_nm": 11}, "ground_state": {"method": "r²SCAN", "program": "dft", "energy_above_hull_meV_per_atom": 16, "magnetic_order": "none"}, "notes_on_the_results": {"notes": ["The free electrons' plasma energy is 4.39 eV (4.7 across c and 3.6 along c). The plasmon is given for light polarised across c, where the crystal conducts best. That polarisation's ε₁ first rises through zero at 0.83 eV, but with an ε₂ of 15 that is too damped to count as a plasmon. The lowest zero that is sharp, or has little loss, is the plasmon at 12.61 eV. By axis, the lowest plasmons are: none under 8 eV (a zero at 0.83 eV is too damped) across c and 5.84 eV (a zero at 0.65 eV is too damped) along c.", "Up to 8 eV, the mean ε₂ of the transitions between bands has local peaks of 19 at 1.0 eV and 24 at 3.5 eV. For light polarised across c, the ε₂ of the transitions between bands first reaches 1 at 0.48 eV. A clear window, in which it stays under 1 just above the plasmon, is looked for only where the plasmon lies under 5 eV.", "At 633 nm, depending on the polarisation, it reflects 41% across c and 46% along c, a contrast of 5 points.", "Between 0.5 and 5 eV, a small sphere of it in water absorbs with its most prominent peak at 1.38 eV, where its cross-section for each volume is 8.3 μm² per μm³ and ε is 2.6 + 11i for the polarisation that absorbs most. By 5 eV that cross-section has risen further, to 60. The sphere's plasmon needs ε₁ near −3.5 and a small ε₂.", "From 5.84 eV to 6.40 eV, ε₁ is negative for one polarisation and positive for another, and that is the widest of several such stretches. But to count as hyperbolic it has to be larger in size than ε₂ in both, and no such range is 0.05 eV wide. Within that stretch it comes nearest at 6.08 eV, where ε is −2.5 + 7.8i across c and 1.2 + 6.2i along c."]}, "run_times": {"this_property": ["r²SCAN single point with independent-particle optics (3 atoms, 1,200 k-points, 26 empty bands): 11 min on 4 vCPUs (AMD EPYC)."]}}